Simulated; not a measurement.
{"series": "Loss of Cp from InCpZ2 as a radical, in the gas", "what_changes": "the ligand Z, which stays", "about": "These values are gathered from the members' own records, and the series may have further members that aren't given here. A pair of members is compared in the methods that have both. The methods disagree on it if two put it in opposite orders, each by more than any stated margin, and it's otherwise too close to tell if one is within that margin. Signs are counted likewise. A percentage is null where the mean size is within the margin. Agreement between methods doesn't show that they're right.", "quantities": [{"quantity": "the reaction's enthalpy at 298 K, in kJ/mol", "methods_and_checks": ["Single points, in Gaussian bases, on PBE0-D3(BJ) structures, with shared vibrational and spin–orbit terms. CCSD(T) is in a triple-zeta basis, with MP2's correction to quadruple zeta. A member may never have been made. The check that follows covers only the members that are marked as within it. On 36 measured main-group bond enthalpies (nearly all to H, halogens or alkyls, and none of them to Ga or In), ωB97M-V is off by a mean of 10 kJ/mol (3.1%), and passes the marks that were set beforehand."], "members": [{"member": "InCpMe2 (Z = Me)", "ωB97M-V": 255.8, "PBE0-D3(BJ)": 249.9, "r²SCAN-D4": 240.9, "ωB97M(2)": 264.4, "CCSD(T)": 259.9}, {"member": "InCpCl2 (Z = Cl)", "ωB97M-V": 215.8, "PBE0-D3(BJ)": 210.0, "r²SCAN-D4": 201.6, "ωB97M(2)": 225.9, "CCSD(T)": 221.0}], "agreement": {"margin": 4.0, "all methods": {"on_each_member's_sign": {"agree": 2, "disagree": 0}, "on_each_pair's_order": {"agree": 1, "disagree": 0}}, "PBE0-D3(BJ) against ωB97M-V": {"on_each_member's_sign": {"agree": 2, "disagree": 0}, "on_each_pair's_order": {"agree": 1, "disagree": 0}, "mean_difference": -5.85, "mean_absolute_difference_as_percent_of_the_mean_size": 2.5, "mean_absolute_difference_in_changes_between_members_as_percent_of_their_mean_size": 0.2}, "r²SCAN-D4 against ωB97M-V": {"on_each_member's_sign": {"agree": 2, "disagree": 0}, "on_each_pair's_order": {"agree": 1, "disagree": 0}, "mean_difference": -14.6, "mean_absolute_difference_as_percent_of_the_mean_size": 6.2, "mean_absolute_difference_in_changes_between_members_as_percent_of_their_mean_size": 1.7}, "ωB97M(2) against ωB97M-V": {"on_each_member's_sign": {"agree": 2, "disagree": 0}, "on_each_pair's_order": {"agree": 1, "disagree": 0}, "mean_difference": 9.35, "mean_absolute_difference_as_percent_of_the_mean_size": 4.0, "mean_absolute_difference_in_changes_between_members_as_percent_of_their_mean_size": 3.8}, "CCSD(T) against ωB97M-V": {"on_each_member's_sign": {"agree": 2, "disagree": 0}, "on_each_pair's_order": {"agree": 1, "disagree": 0}, "mean_difference": 4.65, "mean_absolute_difference_as_percent_of_the_mean_size": 2.0, "mean_absolute_difference_in_changes_between_members_as_percent_of_their_mean_size": 2.8}}}]}